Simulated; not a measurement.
{"formula": "Sc8C2N3", "space_group": "C2/m", "property": "plasma frequency and Fermi velocity", "method": {"name": "r²SCAN", "program": "The DFT code and BoltzTraP2 26.3.1", "known_error": "In our tests on 28 metals, its plasma frequencies missed the measured ones by 13% in the median and were mostly too high, most of all in the magnets Fe and FeSn, at 1.7 and 2.6 times the measured."}, "notes": ["BoltzTraP2 interpolated the bands from 281 irreducible k-points. The sums over the Fermi surface are at 300 K, without spin–orbit coupling. The plasma frequency is Drude's, unscreened. All electrons are taken to have one mean free path λ, which isn't calculated. Correlations that make electrons heavier are left out."], "structure": {"cell": {"a": 11.286, "b": 6.529, "c": 5.632, "beta": 109.16}, "sites": [["Sc", "4i", 0.117, 0, 0.7409], ["Sc", "4i", 0.3793, 0, 0.28], ["Sc", "8j", 0.1252, 0.2398, 0.2626], ["C", "4i", 0.2517, 0, 0.5038], ["N", "2a", 0, 0, 0], ["N", "4h", 0, 0.2503, 0.5]], "relaxed_in": "r²SCAN", "starting_structure": "a calculated one from the Alexandria database"}, "values": {"plasma_frequency_eV": 2.2, "rms_fermi_velocity_1e5_m_per_s": 2.97, "resistivity_times_mean_free_path_1e-16_ohm_m2": 30.8, "lowest_plasma_frequency_eV": 1.56, "highest_plasma_frequency_eV": 2.53, "resistivity_times_mean_free_path_along_best_axis_1e-16_ohm_m2": 23.7, "resistivity_times_mean_free_path_along_worst_axis_1e-16_ohm_m2": 59.7}, "ground_state": {"method": "r²SCAN", "program": "dft", "energy_above_hull_meV_per_atom": 23, "magnetic_order": "none"}, "notes_on_the_results": {"notes": ["The plasma frequency is 2.53 eV at 6° from a, 2.38 along b and 1.56 at 6° from the normal to the ab plane, with a root mean square of 2.20.", "The resistivity times λ is 23.7 × 10⁻¹⁶ Ω m² at 5° from a, 26.0 along b and 59.7 at 5° from the normal to the ab plane, with a harmonic mean of 30.8."]}, "run_times": {"this_property": ["r²SCAN single point with band energies, 3 runs (13 atoms, 216 k-points): from 12 s (bands at 112 k-points) to 19 s (bands at 281 k-points) on 16 vCPUs (AMD EPYC), summing to 48 s.", "BoltzTraP2, band interpolation and Boltzmann transport, 2 runs (13 atoms, 5 bands): 3 s (112 irreducible k-points) and 3 s (281 irreducible k-points) on 4 vCPUs (AMD EPYC).", "Together these used 13 vCPU-minutes."]}}